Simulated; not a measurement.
{"series": "A radical breaks one of a surface atom's bonds (the etchant: F; the surface: Si(100)-(2×1), with one F on each dimer atom; the site: 1; the bond: to *SiF (a dimer bond); the atom's end groups: F; the atom's bonds to the solid: 3; the atom that the radical attacks: the reacting one)", "what_changes": "the O atoms in its back bonds", "about": "These values are gathered from the members' own records, and the series may have further members that aren't given here. A pair of members is compared in the methods that have both. The methods disagree on it if two put it in opposite orders, each by more than any stated margin, and it's otherwise too close to tell if one is within that margin. Signs are counted likewise. A percentage is null where the mean size is within the margin. Agreement between methods doesn't show that they're right.", "quantities": [{"quantity": "the largest rise on the whole way from the reactants to the products, any desorption included, in eV"}, {"quantity": "the reaction energy, in eV", "methods_and_checks": ["Plane-wave PAW DFT on slabs in the DFT code, with no zero-point terms. A learned potential proposed the structures, r²SCAN+rVV10 converged them, and any other method is a single point on those. For five abstractions of H from silanes and germane by H or Br atoms in the gas, whose measured activation energies are 0.03 to 0.22 eV, r²SCAN+rVV10 and HSE06-D3(BJ) gave no barrier, and CCSD(T) on r²SCAN+rVV10's paths was 67% too low, so all missed our mark. The highest step of one atom's removal didn't predict the measured activation energies of eight whole etches of Si and SiO₂, and missed our mark. Three of those, all by halogens or their atoms, had a stage for which no path to a stable product was found, and the other five were off by 0.8 eV on average (about 80%). RPBE has no dispersion term, so can put a state that dispersion binds, as it does a large adsorbed molecule, far too high. The methods' agreement is therefore also counted without it. A value “on a cluster” is a hybrid's on the slab, corrected to the named method on a cluster that is cut from it, and so isn't independent of that hybrid's."], "agreement": {"margin": 0.03, "all methods but CCSD(T) on a cluster and RPBE and ωB97M-V on a cluster": {"on_each_pair's_order": {"agree": 2, "disagree": 0, "too_close_to_tell": 1}}, "all methods": {"on_each_pair's_order": {"agree": 2, "disagree": 0, "too_close_to_tell": 1}}, "HSE06-D3(BJ) against r²SCAN+rVV10": {"on_each_pair's_order": {"agree": 3, "disagree": 0}, "mean_difference": 0.243, "mean_absolute_difference_as_percent_of_the_mean_size": 5.7}, "rev-vdW-DF2 against r²SCAN+rVV10": {"on_each_pair's_order": {"agree": 3, "disagree": 0}, "mean_difference": -0.05, "mean_absolute_difference_as_percent_of_the_mean_size": 1.2}, "ωB97M-V against r²SCAN+rVV10": {"on_each_pair's_order": {"agree": 0, "disagree": 0, "too_close_to_tell": 1}, "mean_difference": 0.125, "mean_absolute_difference_as_percent_of_the_mean_size": 2.8}, "CCSD(T) on a cluster against r²SCAN+rVV10": {"on_each_pair's_order": {"agree": 3, "disagree": 0}, "mean_difference": 0.127, "mean_absolute_difference_as_percent_of_the_mean_size": 2.9}, "RPBE against r²SCAN+rVV10": {"on_each_pair's_order": {"agree": 3, "disagree": 0}, "mean_difference": 0.51, "mean_absolute_difference_as_percent_of_the_mean_size": 11.9}}}]}